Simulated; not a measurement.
{"formula": "Rb3YAc2S6", "space_group": "C2/m", "property": "band gap", "method": {"name": "HSE06, without phonons or spin–orbit coupling, but for the values that name the coupling", "program": "dft", "known_error": "In our tests on 150 semiconductors to which it gave 1 to 4 eV, HSE06 missed the measured gap by 0.3 eV on average, and was up to about 1 eV too narrow in ionic ones."}, "notes": ["The change that spin–orbit coupling makes to the gap is from HSE06 made self-consistent with it.", "In our tests on 16 gaps under 4 eV, HSE06 with the coupling was 0.2 eV narrower than measured on average, and it can be 1 eV narrower in an ionic crystal.", "Coordinates of k are in the reciprocal axes of the conventional cell."], "values": {"band_gap_eV": 3.59, "gap_type": "indirect", "valence_top_at": "Γ", "conduction_bottom_at": "zone-boundary point k = (0, 1, 0)", "least_direct_gap_eV": 3.73, "least_direct_gap_at": "zone-boundary point k = (0.5, 0.5, −0.5)", "band_gap_with_spin_orbit_eV": 3.52, "least_direct_gap_with_spin_orbit_eV": 3.66}, "structure": {"cell": {"a": 7.462, "b": 12.925, "c": 8.022, "beta": 108.11}, "sites": [["Rb", "2a", 0, 0, 0], ["Rb", "4g", 0, 0.332, 0], ["Y", "2d", 0, 0.5, 0.5], ["Ac", "4h", 0, 0.1665, 0.5], ["S", "4i", 0.2538, 0, 0.702], ["S", "8j", 0.2243, 0.343, 0.702]], "relaxed_in": "r²SCAN+rVV10", "starting_structure": "a calculated one from the Alexandria database"}, "ground_state": {"method": "r²SCAN+rVV10", "program": "dft", "energy_above_hull_meV_per_atom": 15, "band_gap_eV": 2.99, "band_gap_with_spin_orbit_eV": 2.93, "magnetic_order": "none"}, "run_times": {"this_property": ["HSE06 single point with band energies, 2 runs (12 atoms): 11 s (18 k-points, bands at 2 k-points) and 46 s (3×3×3 k-mesh, bands at 7 k-points) on 16 vCPUs.", "HSE06+SOC single point with band energies (12 atoms, 18 k-points, bands at 2 k-points): 13 min on 32 vCPUs (Intel Xeon).", "Together these used 7.2 vCPU-hours."]}}